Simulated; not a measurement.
{"formula": "Sc3TiSn2C2", "space_group": "P3m1", "property": "electric field gradients and quadrupole couplings", "method": {"name": "r²SCAN", "program": "dft", "known_error": "In our tests on 74 crystals, 83 quadrupole couplings of various elements lay typically 10% from the measured ones, and within 25% four times in five, though small ones can be far off."}, "notes": ["The gradients are for atoms at rest. Vzz is the tensor's principal value of largest size. A coupling is the size of eQVzz/h, for the isotope's tabulated quadrupole moment Q (Stone, IAEA, INDC(NDS)-0833, 2021). A site's number counts its element's sites in the structure's order.", "Spin–orbit coupling is left out, which can move the gradients at and beside Sn. In our tests it moved some heavy elements' by next to nothing, and Bi's in Bi₂Se₃ by over half.", "The remaining notes are on the crystal's structure and ground state.", "r²SCAN puts grey tin, the reference for Sn, about 0.1 eV per atom too far below white tin, the metal (against the real difference in Mehl et al., arXiv:2010.07168). So a metal's formation energy can be about 0.1 eV too high for each Sn atom, as our fit to measured intermetallics also finds, with a wide scatter. That changes its energy above the hull only where elemental Sn is a competing phase."], "caution": "Some of these results are doubtful; see the notes after them.", "structure": {"cell": {"a": 3.314, "c": 14.52}, "sites": [["Sc", "1a", 0, 0, 0], ["Sc", "1a", 0, 0, 0.3418], ["Sc", "1b", "1/3", "2/3", 0.5097], ["Ti", "1b", "1/3", "2/3", 0.8406], ["Sn", "1a", 0, 0, 0.6828], ["Sn", "1b", "1/3", "2/3", 0.1699], ["C", "1c", "2/3", "1/3", 0.4262], ["C", "1c", "2/3", "1/3", 0.9119]], "relaxed_in": "r²SCAN", "starting_structure": "a calculated one from the Open Quantum Materials Database"}, "values": {"sites": {"Sc1": {"Vzz_1e21_V_per_m2": 1.16, "asymmetry": 0.0, "Vzz_axis": "along c", "isotope": "45Sc", "quadrupole_coupling_size_MHz": 6.16, "highest_NQR_line_MHz": 1.32}, "Sc2": {"Vzz_1e21_V_per_m2": 1.3, "asymmetry": 0.0, "Vzz_axis": "along c", "isotope": "45Sc", "quadrupole_coupling_size_MHz": 6.9, "highest_NQR_line_MHz": 1.48}, "Sc3": {"Vzz_1e21_V_per_m2": 1.64, "asymmetry": 0.0, "Vzz_axis": "along c", "isotope": "45Sc", "quadrupole_coupling_size_MHz": 8.7, "highest_NQR_line_MHz": 1.87}, "Ti": {"Vzz_1e21_V_per_m2": 1.2, "asymmetry": 0.0, "isotope": "49Ti", "quadrupole_coupling_size_MHz": 7.2, "highest_NQR_line_MHz": 1.54}, "Sn1": {"Vzz_1e21_V_per_m2": -34.1, "asymmetry": 0.0}, "Sn2": {"Vzz_1e21_V_per_m2": -36.0, "asymmetry": 0.0}, "C1": {"Vzz_1e21_V_per_m2": 0.6, "asymmetry": 0.0}, "C2": {"Vzz_1e21_V_per_m2": 0.22, "asymmetry": 0.0}}}, "ground_state": {"method": "r²SCAN", "program": "dft", "energy_above_hull_meV_per_atom": 36, "magnetic_order": "none"}, "notes_on_the_results": {"notes": ["At Ti, Sn1, Sn2, C1 and C2, a coarser mesh of k-points may change the gradient by up to a quarter, or by 0.04 × 10²¹ V/m² where it is small."]}, "run_times": {"this_property": ["r²SCAN single point with electric field gradients, 2 runs (8 atoms): 14 s (1,805 k-points) and 23 s (3,042 k-points) on 16 vCPUs (AMD EPYC)."]}}